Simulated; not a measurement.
{"formula": "CaIn2F8", "space_group": "C2/m", "property": "point defect", "of": {"defect": "In vacancy"}, "method": {"name": "r²SCAN supercell at one k-point, searched from several starting structures in PBEsol, corrected for its size, and set against HSE06's band edges", "program": "VASP 6.6.1, with our DFT code for the band edges and the permittivity, and pydefect 0.10.1 for the correction"}, "notes": ["Charges from +3 to −3 were calculated, in a supercell of 88 atoms whose images lie 11.5 Å apart. There, at one mean-value k-point, away from Γ, VASP relaxed 57 defect structures with PBEsol, and then, with r²SCAN, the best at each charge that the defect held. A relaxation stops, often at its first step in the second functional, once it is predicted to gain under 4 meV more in the first or 8 meV in the second, and that gain is counted. One that runs out of steps may have up to 50 meV left. The size correction (after Kumagai and Oba) uses a static permittivity of 5.0 to 10.6 by axis.", "Only the nearest neighbours are listed, so longer bonds may be left out.", "The remaining notes are on the crystal's structure and ground state.", "The gap of a halide in r²SCAN is typically 25 to 35% too narrow, by our tests."], "caution": "Some of these results are doubtful; see the notes after them.", "structure": {"cell": {"a": 8.886, "b": 6.689, "c": 5.512, "beta": 103.21}, "sites": [["Ca", "2a", 0, 0, 0], ["In", "4i", 0.3192, 0, 0.5561], ["F", "4i", 0.1883, 0, 0.811], ["F", "4i", 0.438, 0, 0.2683], ["F", "8j", 0.1433, 0.1921, 0.3206]], "relaxed_in": "r²SCAN", "starting_structure": "a calculated one from the Alexandria database"}, "values": {"stable_charges": null, "transition_levels": null, "formation_energy_with_fermi_level_at_valence_band_top_eV": null, "formation_energy_with_fermi_level_in_mid_gap_eV": null}, "ground_state": {"method": "r²SCAN", "program": "our DFT code", "energy_above_hull_meV_per_atom": 33, "magnetic_order": "none"}, "notes_on_the_results": {"notes": ["The band edges are HSE06's, by our DFT code, 6.9 eV apart. Aligned by the mean electrostatic potential, HSE06's valence-band top lies 1.09 eV below r²SCAN's, and its conduction-band bottom 0.37 eV above r²SCAN's, whose gap is 5.45 eV with the supercell's settings. Unless it is said below, a deep level stays put while those edges move, so its depth changes by that edge's shift.", "The defect's levels aren't settled, since at a charge of +1 a run didn't finish or didn't settle.", "The study goes on without counting those runs of the defect, so none of the numbers below is settled. As the Fermi level rises through the gap, the defect's charge goes from +3 to +2, then +1, then −1, then −2, then −3. (+3/+2) lies 0.66 eV above the valence-band top and 6.24 eV below the conduction-band bottom. (+2/+1) lies 0.71 eV above the valence-band top and 6.19 eV below the conduction-band bottom. (+1/−1) lies 1.84 eV above the valence-band top and 5.06 eV below the conduction-band bottom. It takes more than one electron at once (negative U), and there the charge 0 lies 0.24 eV higher. (−1/−2) lies 2.89 eV above the valence-band top and 4.01 eV below the conduction-band bottom. (−2/−3) lies 3.48 eV above the valence-band top and 3.42 eV below the conduction-band bottom.", "At a charge of −3, one Ca atom nearby moves 1.6 Å towards the site, and then has 6 F at 2.17 to 2.50 Å. At a charge of −2, with one unpaired electron and 91% of the atoms' spin on two F, one F atom nearby moves 2.5 Å, and then has 1 In at 2.09 Å, 1 Ca at 2.21 Å and 1 F at 2.42 Å, while 2 other F atoms move 1.3 to 2.1 Å. At a charge of −1, one F atom nearby moves 2.3 Å, and then has 1 F at 1.76 Å, while one other F atom moves 1.4 Å, and two F have formed a bond of 1.65 Å. At a charge of +1, one F atom nearby moves 2.0 Å, and then has 1 F at 1.59 Å, while 3 other F atoms move 1.1 to 1.4 Å, and 4 atoms have between them formed 2 F–F bonds of 1.59 to 1.66 Å. At a charge of +2, with one unpaired electron and 94% of the atoms' spin on two F, one F atom nearby moves 2.0 Å, and then has 1 F at 1.58 Å, while 4 other F atoms move 1.1 to 1.6 Å, and 4 atoms have between them formed 2 F–F bonds of 1.58 to 1.68 Å.", "Formation energy, not settled: 3.39 eV with the Fermi level in mid-gap (2.35 eV at the valence-band top and −6.93 eV at the conduction-band bottom), under the conditions of growth that favour the defect most, with a chemical potential, counted from the element at 0 K, of −7.95 eV for In, in equilibrium with F₂ gas at 1000 K and 1 bar and solid InF₃ from the Materials Project. Under the conditions that favour it least, it costs 7.90 eV more. Where the energy is below zero, the defect would form until it had moved the Fermi level. These energies put the crystal 33 meV per atom above its competing phases of other formulas, so it is taken as level with them, which narrows the chemical potentials' range or fixes them.", "At a charge of −3 the defect can capture a hole from the valence-band top, which frees 3.48 eV. Its luminescence isn't settled, since its levels aren't, so these numbers are only for information. The atoms then rearrange, by 19.6 amu^½ Å in mass-weighted distance, and give 1.31 eV to phonons, so the emission peaks at 2.17 eV. Of that relaxation, 0.53 eV is the correction for the cell's size, mostly for the ions' polarisation beyond it. The motion and its forces are only those within the cell. An atom moves by 1.5 Å or more, so that distance is too long if a like site lies nearer. By the forces that set off that motion, the phonons' mean energy is 22 meV, and so the Huang–Rhys factor is 59. That makes the band 0.40 eV wide at half its height in the cold, and 0.63 eV at 300 K. The two states' parabolas cross 0.90 eV up, which is the classical barrier to capture without light. Any error in HSE06's gap passes into these energies.", "At a charge of +1, 0 and −1 at least one starting structure didn't settle, or rearranged the whole cell, and is left out. At a charge of −1 or above, the vacancy's holes can bond the anions around it in many ways. So further starting structures brought those anions together, or moved one towards the empty site. The most promising new structures, if any, were also relaxed in r²SCAN, and count where it finds them clearly lower. A still lower one isn't ruled out."], "on_the_method": {"known_error": "This sort of defect wasn't checked systematically, but donors' levels deeper than 0.1 eV were 0.4 eV from measured ones on average, and anion vacancies' 0.6 eV; formation energies were 0.5 eV off for Schottky and Frenkel pairs, nearly all in halides, and a like calculation of neutral oxygen vacancies was 0.8 eV off."}}, "run_times": {"this_property": ["Our DFT code, r²SCAN single point (11 atoms, 60 k-points): 13 s on 4 vCPUs (Intel Xeon).", "Our DFT code, HSE06 single point (11 atoms, 36 k-points): 15 s on 16 vCPUs (AMD EPYC).", "Our DFT code, r²SCAN single point with band energies (11 atoms, 147 k-points, bands at 4 k-points): 11 s on 4 vCPUs (Intel Xeon).", "Our DFT code, r²SCAN DFPT Γ-point phonons, permittivity and Born charges with their ground state (11 atoms, 60 k-points, further k-points of its own for the field's response): 20 s on 16 vCPUs (AMD EPYC).", "pydefect, finite-size charge corrections, 58 runs: 1 to 4 s each on 4 vCPUs, summing to 2.2 min.", "Its runs, timed or not, include those on the perfect crystal, and any on an element, but not those behind its hull of competing phases."]}}